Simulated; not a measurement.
{"title": "First ligand exchange, on hydroxylated wurtzite ZnO(0001), with 5.6 bridging OH per nm²: ZnMe₂ binds at O–H and loses Me as CH₄", "sort": "first ligand exchange", "process": "Steps of this sort occur in a precursor's half-cycle of atomic layer deposition. These molecules and this surface are one of many combinations that were calculated for comparison, and need not be a working process.", "equation": "O–H* + ZnMe₂ → O–ZnMe* + CH₄", "notation": "A star marks what is bound to the surface. Me is methyl.", "surface": "hydroxylated wurtzite ZnO(0001), with 5.6 bridging OH per nm²", "molecules": ["ZnMe₂, dimethylzinc", "CH₄, methane"], "series": [{"series": "on several surfaces: ZnMe₂ binds at X–H and loses Me as CH₄", "what_changes": "the surface", "here": "hydroxylated wurtzite ZnO(0001), with 5.6 bridging OH per nm²"}, {"series": "on hydroxylated wurtzite ZnO(0001), with 5.6 bridging OH per nm²: ZnL₂ binds at O–H and loses L as HL", "what_changes": "the ligand L", "here": "Me"}, {"series": "on hydroxylated wurtzite ZnO(0001), with 5.6 bridging OH per nm²: ZnMe₂ loses one Me after another, the first as it arrives from the gas", "what_changes": "the number of ligands already lost", "here": 0}], "method": {"slab": "The slab was cut from the bulk crystal, with 4 bilayers, of which the lowest 2 are held. It has one OH for every two top Zn, at places that were sought with the learned potential PET-MAD and ranked in r²SCAN+rVV10. Its back has H on half of the O, which fills its bands. The cell has r²SCAN+rVV10's own lattice constants. The slab is undoped, so the field of the crystal's spontaneous polarisation isn't screened by carriers. For this record DFT relaxed all but the 54 held atoms of the slab's 114 (Zn₄₈H₁₂O₅₄), in a periodic cell of 11.17 by 11.17 Å at 120° (1.08 nm²) that is 27.5 Å high.", "dft": "Plane-wave PAW DFT in our DFT code, with a cutoff of 540 eV (around which the plane waves fade out), the Γ point alone, Gaussian smearing of 0.01 eV and a dipole correction. Each gas is one molecule in a box, at the same cutoff. Structures were converged on r²SCAN+rVV10's own forces, to 0.03 eV/Å unless a doubt says otherwise, by our optimiser, in which a learned potential only chooses the next point. Each energy is then a single point with a search for lower electronic states, magnetic ones included. The values in HSE06-D3(BJ), rev-vdW-DF2, RPBE and ωB97M-V are such single points on r²SCAN+rVV10's structures, and not those methods' own minima or saddles. RPBE has no dispersion term, so can put a state that dispersion binds, as it does a large adsorbed molecule, far too high.", "search": "Paths were searched with the potential PET-MAD (PET-MAD-S 1.6, learned from r²SCAN without spin), with D3(BJ) added. From 16 choices of reacting atoms it relaxed 274 poses with the bonds half made, tried to climb from 35 of them to saddles, and drove the bonds from 20 other starts, and found 46 paths, repeats included. The choices were of these sorts: at an OH bonded to three Zn, with that group's own hydrogen; at an OH bonded to three Zn, with the proton of a neighbour, an OH bonded to three Zn; at an O atom bonded to four Zn, with the proton of a neighbour, an OH bonded to three Zn; at an OH bonded to three Zn, with that group's own hydrogen, from a start that also touches an O atom bonded to four Zn; at an OH bonded to three Zn, with that group's own hydrogen, from a start that also touches an OH bonded to three Zn. A second learned potential made 176 further searches for saddles and relaxed 200 poses of the adsorbed gas. 6 of the lowest paths were then tried in DFT. The record gives one that runs downhill from the gas if there is one, and otherwise the lowest, preferring those without side reactions. Each saddle has a negative curvature in DFT, and was followed down on both sides. A lower path, or another reaction altogether, may exist. Any barrier between the gas and the path's start wasn't searched for in DFT.", "zero_point_terms": "They are harmonic, from the vibrations of 14 atoms at and around the reacting bonds, with all the others held. Each is for r²SCAN+rVV10's own states, and needn't suit a method whose value is between others.", "warnings": "The optimiser's points go through the program's interface for dynamics, which can warn of a trajectory's energy whenever the search jumps to an unrelated structure. A real change of electronic state at a given structure shows against its single point, and is then listed as a doubt."}, "known_errors": ["This sort of step missed our check against measurements. Against 4 measured apparent activation energies, of silanes with silica's OH and of water with Al–CH₃, with zero-point terms added, r²SCAN+rVV10 was off by 0.27 eV on average (31% of their mean size), and too low in 2. On the same structures the error was 0.26 eV (30%) in HSE06-D3(BJ), 0.28 eV (33%) in rev-vdW-DF2, 0.48 eV (56%) in RPBE. Of 5 differences over 0.3 eV between those cases, r²SCAN+rVV10 had the right sign in 3, and was off by 0.45 eV (55%) on average. One reference was measured in supercritical CO₂, and one is our slope through two measured rates. No barrier of a metal precursor, or on a nitride, was checked. As a rough test of energies, one molecule's ligand exchanges in r²SCAN+rVV10 released this share of a whole cycle's measured heat, which includes the film's condensation: 72% for Al₂O₃.", "In 97 random steps of this kind, searched with one potential, a second search with twice the tries found a path more than 0.1 eV lower, or one with no barrier, in 16, where barriers averaged 0.9 eV. Three slower ones hadn't ended, and neither search can find a mechanism that wasn't among its routes.", "On our structures, mostly of non-metals, VASP's single points repeated 133 of r²SCAN+rVV10's barriers to 0.008 eV on average (1% of their mean size), and 159 reaction energies to 0.012 eV (1%). A finer k-mesh moved such values by under 0.01 eV on average (under 1%), and by 0.17 eV at most.", "Energies are electronic ones, extrapolated to no smearing, with no zero-point, thermal or entropy terms and no spin–orbit coupling. They hold for this slab and coverage, and the slab's size wasn't varied for this case."], "doubts": ["Some of these results are doubtful; see the notes after them."], "reacting_bonds": {"site_and_mechanism": "at an OH bonded to three Zn, with that group's own hydrogen", "bonds_to_form": ["H112–C120", "Zn115–O106"], "bonds_to_break": ["O106–H112", "Zn115–C120"]}, "outcome": "One saddle was found on the path.", "values": [{"quantity": "barrier, for a later part of the step", "definition": "The energy of the saddle less that of the path's start.", "eV": {"r²SCAN+rVV10": 0.48, "HSE06-D3(BJ)": 0.55, "rev-vdW-DF2": 0.47, "RPBE": 0.55, "ωB97M-V": 0.65}, "agreement": "The slab's 4 methods with dispersion span 0.18 eV, or 38% of r²SCAN+rVV10's value.", "zero_point_term_to_add_eV": {"r²SCAN+rVV10": -0.11}}, {"quantity": "saddle's energy from the gas, for a later part of the step", "definition": "The energy of the saddle less that of the reactants apart. It's negative where the saddle lies below the gas's level.", "eV": {"r²SCAN+rVV10": -0.68, "HSE06-D3(BJ)": -0.68, "rev-vdW-DF2": -0.43, "RPBE": 0.3, "ωB97M-V": -0.43}, "agreement": "The slab's 4 methods with dispersion agree on the sign, and span 0.25 eV, or 37% of r²SCAN+rVV10's value. RPBE, without dispersion, has the opposite sign to r²SCAN+rVV10.", "zero_point_term_to_add_eV": {"r²SCAN+rVV10": -0.06}}, {"quantity": "reverse barrier, for a part of the step", "definition": "The energy of the saddle less that of the path's end.", "eV": {"r²SCAN+rVV10": 0.9, "HSE06-D3(BJ)": 0.9, "rev-vdW-DF2": 0.93, "RPBE": 1.11, "ωB97M-V": 1.02}, "agreement": "The slab's 4 methods with dispersion span 0.12 eV, or 13% of r²SCAN+rVV10's value.", "zero_point_term_to_add_eV": {"r²SCAN+rVV10": -0.1}}, {"quantity": "adsorption energy", "definition": "The energy of the adsorbed complex less that of the reactants apart. It's negative where the gas binds. The value includes a change of the surface's own, in which Zn101–O108 and Zn102–O106 parted. Only places near the reacting sites were searched.", "eV": {"r²SCAN+rVV10": -1.14, "HSE06-D3(BJ)": -1.16, "rev-vdW-DF2": -0.72, "RPBE": 0.26, "ωB97M-V": -1.01}, "agreement": "The slab's 4 methods with dispersion agree on the sign, and span 0.44 eV, or 39% of r²SCAN+rVV10's value. RPBE, without dispersion, has the opposite sign to r²SCAN+rVV10.", "zero_point_term_to_add_eV": {"r²SCAN+rVV10": 0.05}}, {"quantity": "reaction energy", "definition": "The energy of the products apart less that of the reactants apart. It's negative where the step releases energy. The surface after was relaxed from this path's end, and may not be in its lowest form.", "eV": {"r²SCAN+rVV10": -1.32, "HSE06-D3(BJ)": -1.33, "rev-vdW-DF2": -1.19, "RPBE": -0.99, "ωB97M-V": -1.2}, "agreement": "The slab's 4 methods with dispersion agree on the sign, and span 0.14 eV, or 11% of r²SCAN+rVV10's value. RPBE, without dispersion, has the same sign as r²SCAN+rVV10.", "zero_point_term_to_add_eV": {"r²SCAN+rVV10": 0.02}}, {"quantity": "reaction energy before anything leaves", "definition": "The energy of the path's end less that of the reactants apart.", "eV": {"r²SCAN+rVV10": -1.58, "HSE06-D3(BJ)": -1.57, "rev-vdW-DF2": -1.36, "RPBE": -0.81, "ωB97M-V": -1.45}, "agreement": "The slab's 4 methods with dispersion agree on the sign, and span 0.22 eV, or 14% of r²SCAN+rVV10's value. RPBE, without dispersion, has the same sign as r²SCAN+rVV10.", "zero_point_term_to_add_eV": {"r²SCAN+rVV10": 0.04}}, {"quantity": "desorption energy of what leaves", "definition": "The energy of the products apart less that of the path's end. It includes the surface's relaxation afterwards, and no barrier to it was searched for.", "eV": {"r²SCAN+rVV10": 0.25, "HSE06-D3(BJ)": 0.25, "rev-vdW-DF2": 0.17, "RPBE": -0.18, "ωB97M-V": 0.25}, "agreement": "The slab's 4 methods with dispersion agree on the sign, and span 0.08 eV, or 32% of r²SCAN+rVV10's value. RPBE, without dispersion, has the opposite sign to r²SCAN+rVV10.", "zero_point_term_to_add_eV": {"r²SCAN+rVV10": -0.02}}], "notes": ["A separate search over sites and conformers found no product of this equation alone that lies more than 0.05 eV below this path's.", "No rate is given, since the barrier or the vibrations that were calculated don't support one."], "states": {"about": "All of these are r²SCAN+rVV10's, unless a key names another method. An atom's number is its place in the cell, and a bonded neighbour is any atom within about 1.3 times the sum of the covalent radii, which at a saddle can be a mere contact. Energies count from the surface before the step, with any arriving gas far away. An imaginary wavenumber is from DFT's curvature along a direction that the optimiser's model gave, so its size is a lower limit. Stiff vibrations are the harmonic ones above 1300 cm⁻¹, of the atoms around the reacting bonds alone. A slab's gap and edges are those of the whole thin slab at its k-points, surface states and underside included, so they aren't the material's own. Where a molecule has no bound empty level, its LUMO is a state of its box. The dipole is the whole cell's, and is positive where its positive end is on top.", "in_order": [{"state": "the surface before the step", "is": "a minimum", "lengths_Å": {"O106–H112": 0.96}, "stiff_vibrations_per_cm": [3833], "bonded_neighbours_Å": {"O106": "H112 0.96, Zn102 2.09, Zn92 2.20, Zn94 2.21", "H112": "O106 0.96"}, "bader_charges_e": {"O106": -1.25, "H112": 0.54}, "gap_eV": {"r²SCAN+rVV10": 1.57, "HSE06-D3(BJ)": 2.86}, "band_edges_from_the_vacuum_eV": {"r²SCAN+rVV10": {"highest_filled": -4.23, "lowest_empty": -2.67}, "HSE06-D3(BJ)": {"highest_filled": -4.99, "lowest_empty": -2.13}}, "dipole_e_Å": 0.35}, {"state": "the arriving gas", "is": "a molecule of ZnC₂H₆", "lengths_Å": {"Zn115–C120": 1.91}, "bonded_neighbours_Å": {"Zn115": "C120 1.91, C116 1.91", "C120": "H121 1.09, H123 1.09, H122 1.09, Zn115 1.91"}, "bader_charges_e": {"Zn115": 0.8, "C120": -0.37}, "homo_lumo_gap_eV": {"r²SCAN+rVV10": 5.9, "HSE06-D3(BJ)": 6.17}}, {"state": "the adsorbed complex", "is": "a minimum off the path, the lowest that was found with the gas whole, which may lie at another site", "energy_eV": -1.14, "lengths_Å": {"Zn115–C120": 1.96, "Zn115–O103": 1.91, "C116–Zn102": 2.15}, "bonded_neighbours_Å": {"Zn102": "O84 1.96, O90 1.96, O85 2.01, C116 2.15", "O103": "H109 0.98, Zn115 1.91, Zn97 1.98", "Zn115": "O103 1.91, C120 1.96, C116 2.15", "C116": "H119 1.09, H117 1.10, H118 1.10, Zn115 2.15, Zn102 2.15", "C120": "H121 1.09, H122 1.09, H123 1.10, Zn115 1.96"}, "bader_charges_e": {"Zn102": 1.19, "O103": -1.28, "Zn115": 1.0, "C116": -0.45, "C120": -0.36, "sum over the atoms from the gas": 0.08}, "gap_eV": {"r²SCAN+rVV10": 1.62, "HSE06-D3(BJ)": 2.92}, "dipole_e_Å": -0.15, "other_bonds_since_the_reactants": "Zn98–O106, Zn101–O106, Zn102–C116 and O103–Zn115 formed, and Zn92–O103, Zn94–O106, Zn95–O103, Zn101–O108 and Zn102–O106 parted"}, {"state": "the path's start", "is": "a minimum", "energy_eV": -1.15, "lengths_Å": {"H112–C120": 2.16, "Zn115–O106": 1.95, "O106–H112": 0.97, "Zn115–C120": 4.33}, "bonded_neighbours_Å": {"O106": "H112 0.97, Zn115 1.95, Zn92 2.16, Zn102 2.22", "H112": "O106 0.97", "Zn115": "O103 1.92, O106 1.95, C116 1.93", "C120": "H123 1.10, H121 1.10, H122 1.10, Zn94 2.03"}, "bader_charges_e": {"O106": -1.26, "H112": 0.58, "Zn115": 1.05, "C120": -0.36, "sum over the atoms from the gas": 0.14}, "gap_eV": {"r²SCAN+rVV10": 1.46, "HSE06-D3(BJ)": 2.51}, "dipole_e_Å": -0.21, "other_bonds_since_the_reactants": "Zn94–C120 and O103–Zn115 formed, and Zn92–O103, Zn94–O106 and Zn95–O103 parted"}, {"state": "the saddle", "is": "a saddle", "energy_eV": -0.68, "lengths_Å": {"H112–C120": 1.4, "Zn115–O106": 1.89, "O106–H112": 1.25, "Zn115–C120": 3.7}, "angles_deg": {"O106–H112–C120": 166, "Zn115–C120–H112": 34, "H112–O106–Zn115": 114, "C120–Zn115–O106": 42}, "imaginary_wavenumber_per_cm": 1161, "bonded_neighbours_Å": {"O106": "H112 1.25, Zn115 1.89, Zn92 2.06, Zn102 2.09", "H112": "O106 1.25, C120 1.40", "Zn115": "O106 1.89, O103 1.97, C116 1.94", "C120": "H121 1.09, H123 1.10, H122 1.10, H112 1.40, Zn94 2.23"}, "bader_charges_e": {"O106": -1.25, "H112": 0.44, "Zn115": 1.04, "C120": -0.38}, "gap_eV": {"r²SCAN+rVV10": 1.55, "HSE06-D3(BJ)": 2.63}, "dipole_e_Å": -0.25, "other_bonds_since_the_reactants": "Zn94–C120 and O103–Zn115 formed, and Zn92–O103, Zn94–O106 and Zn95–O103 parted"}, {"state": "the path's end", "is": "a minimum", "energy_eV": -1.58, "lengths_Å": {"H112–C120": 1.09, "Zn115–O106": 1.86, "O106–H112": 2.48, "Zn115–C120": 4.12}, "bonded_neighbours_Å": {"O106": "Zn115 1.86, Zn92 2.05, Zn102 2.05, Zn94 2.23", "H112": "C120 1.09", "Zn115": "O106 1.86, O103 2.04, C116 1.94", "C120": "H123 1.09, H121 1.09, H112 1.09, H122 1.09"}, "bader_charges_e": {"O106": -1.27, "H112": 0.03, "Zn115": 1.03, "C120": -0.02}, "gap_eV": {"r²SCAN+rVV10": 1.58, "HSE06-D3(BJ)": 2.81}, "dipole_e_Å": -0.2, "other_bonds_since_the_reactants": "O103–Zn115 formed, and Zn92–O103 and Zn95–O103 parted"}, {"state": "the surface after the step", "is": "a minimum", "lengths_Å": {"Zn115–O106": 1.85}, "stiff_vibrations_per_cm": [1455, 1458, 3016, 3089, 3094], "bonded_neighbours_Å": {"O106": "Zn115 1.85, Zn92 2.04, Zn102 2.06, Zn94 2.19", "Zn115": "O106 1.85, O103 2.04, C116 1.94"}, "bader_charges_e": {"O106": -1.27, "Zn115": 1.03}, "gap_eV": {"r²SCAN+rVV10": 1.57, "HSE06-D3(BJ)": 2.81}, "band_edges_from_the_vacuum_eV": {"r²SCAN+rVV10": {"highest_filled": -5.16, "lowest_empty": -3.59}, "HSE06-D3(BJ)": {"highest_filled": -5.94, "lowest_empty": -3.13}}, "dipole_e_Å": -0.21, "other_bonds_since_the_reactants": "O103–Zn115 formed, and Zn92–O103 and Zn95–O103 parted"}, {"state": "the leaving gas", "is": "a molecule of CH₄", "lengths_Å": {"H112–C120": 1.09}, "bonded_neighbours_Å": {"H112": "C120 1.09", "C120": "H122 1.09, H121 1.09, H123 1.09, H112 1.09"}, "bader_charges_e": {"H112": -0.01, "C120": 0.02}, "homo_lumo_gap_eV": {"r²SCAN+rVV10": 9.74, "HSE06-D3(BJ)": 10.18}}]}, "structures": {"about": "Positions in Å of the reacting groups and the atoms that hold them, with the vacuum along +z. The slab is periodic in its plane, so two bonded atoms may be printed a cell apart. The minima and saddles are r²SCAN+rVV10's.", "the path's start": "Zn92 0.73 7.97 15.33; Zn94 0.92 4.65 15.82; Zn102 -1.82 6.48 15.30; O103 -1.85 9.54 17.28; O106 -0.44 7.10 16.93; H112 0.08 6.35 17.25; Zn115 -1.15 8.15 18.41; C116 -1.11 7.82 20.31; H117 -1.44 8.69 20.89; H118 -0.11 7.55 20.63; H119 -1.77 6.99 20.57; C120 1.72 5.01 17.64; H121 1.02 4.96 18.49; H122 2.45 4.20 17.82; H123 2.28 5.95 17.75", "the saddle": "Zn92 0.71 7.94 15.40; Zn94 0.83 4.69 15.66; Zn102 -1.80 6.51 15.39; O103 -1.80 9.44 17.29; O106 -0.38 6.95 16.85; H112 0.42 6.04 17.16; Zn115 -1.04 7.94 18.31; C116 -1.15 7.85 20.24; H117 -1.51 8.78 20.67; H118 -0.17 7.63 20.68; H119 -1.83 7.05 20.56; C120 1.44 5.26 17.73; H121 0.91 4.99 18.65; H122 2.06 4.38 17.49; H123 2.14 6.07 17.96", "the path's end": "Zn92 0.73 7.88 15.42; Zn94 0.67 4.83 15.62; Zn102 -1.81 6.49 15.34; O103 -1.62 9.14 17.27; O106 -0.25 6.58 16.66; H112 1.53 5.54 18.05; Zn115 -0.86 7.48 18.16; C116 -1.05 7.47 20.09; H117 -1.41 8.43 20.46; H118 -0.10 7.25 20.59; H119 -1.77 6.71 20.41; C120 2.35 4.92 18.41; H121 2.06 4.42 19.33; H122 2.60 4.16 17.66; H123 3.23 5.54 18.59"}, "notes_on_the_results": {"doubts": ["At the path's start Zn115–C120 parted already. No saddle was located for that, and one may lie higher."]}, "run_times": ["search for the step's paths with the learned potential PET-MAD and D3(BJ) (123 atoms): 9,222 s on 16 vCPUs (AMD EPYC).", "first guesses at the step's saddles with the learned potential PET-MAD and D3(BJ) (123 atoms): 727 s on 16 vCPUs (AMD EPYC).", "searches for saddles and their ends with a learned potential, and not DFT, 3 runs (123 atoms): 31 to 323 s each on one shared H100.", "turning groups about their bonds, with no energies: 4 s on 4 vCPUs (Intel Xeon).", "relaxations with a learned potential, and not DFT, 2 runs (118 to 123 atoms): 33 to 45 s each on one shared H100.", "checks of the proposed structures with the learned potential PET-MAD and D3(BJ), 2 runs (123 atoms): 47 to 306 s each on 8 vCPUs (AMD EPYC).", "r²SCAN+rVV10 relaxation in our DFT code, with the learned potential PET-MAD choosing the steps, 10 runs (114 to 123 atoms): 33 to 137 s each on 16 vCPUs (AMD EPYC, Intel Xeon).", "r²SCAN+rVV10 single point in our DFT code, with a search for lower electronic states, 13 runs (114 to 123 atoms): 41 to 233 s each on 16 vCPUs (AMD EPYC, Intel Xeon).", "r²SCAN+rVV10 relaxation of a molecule in our DFT code, with the learned potential PET-MAD choosing the steps, 3 runs (5 to 9 atoms): 15 to 53 s each on 8 vCPUs (AMD EPYC, Intel Xeon).", "r²SCAN+rVV10 single point of a molecule in our DFT code, with a search for lower electronic states, 3 runs (5 to 9 atoms): 17 to 27 s each on 8 vCPUs (AMD EPYC).", "r²SCAN+rVV10 search for saddles and their ends in our DFT code, with the learned potential PET-MAD choosing the steps, 3 runs (123 atoms): 919 to 6,911 s each on 16 vCPUs (Intel Xeon).", "search for the lowest product with the learned potential PET-MAD and D3(BJ) (123 atoms): 471 s on 16 vCPUs (AMD EPYC).", "rev-vdW-DF2 single point of a molecule in our DFT code, with a search for lower electronic states, 2 runs (5 to 9 atoms): 17 to 28 s each on 8 vCPUs (AMD EPYC).", "RPBE single point of a molecule in our DFT code, with a search for lower electronic states, 2 runs (5 to 9 atoms): 8 s each on 8 vCPUs (AMD EPYC).", "HSE06-D3(BJ) single point of a molecule in our DFT code, with a search for lower electronic states, 2 runs (5 to 9 atoms): 16 to 19 s each on 8 vCPUs (AMD EPYC).", "ωB97M-V single point of a molecule in our DFT code, with a search for lower electronic states, 2 runs (5 to 9 atoms): 41 to 43 s each on 8 vCPUs (AMD EPYC).", "rev-vdW-DF2 single point in our DFT code, with a search for lower electronic states, 2 runs (114 to 123 atoms): 48 to 89 s each on 16 vCPUs (AMD EPYC, Intel Xeon).", "RPBE single point in our DFT code, with a search for lower electronic states, 2 runs (114 to 123 atoms): 33 to 60 s each on 16 vCPUs (AMD EPYC, Intel Xeon).", "HSE06-D3(BJ) single point in our DFT code, with a search for lower electronic states (114 atoms): 16 s on one H200.", "ωB97M-V single point in our DFT code, with a search for lower electronic states (114 atoms): 21 s on one H200.", "rev-vdW-DF2 single points on 4 structures in our DFT code, with a search for lower electronic states (123 atoms): 736 s on 16 vCPUs (Intel Xeon).", "RPBE single points on 4 structures in our DFT code, with a search for lower electronic states (123 atoms): 299 s on 16 vCPUs (Intel Xeon).", "HSE06-D3(BJ) single points on 4 structures in our DFT code, with a search for lower electronic states (123 atoms): 114 s on one H100.", "ωB97M-V single points on 4 structures in our DFT code, with a search for lower electronic states (123 atoms): 92 s on one H100.", "r²SCAN+rVV10 force constants by finite differences in our DFT code, 6 runs (114 to 123 atoms): 285 to 1,111 s each on 16 vCPUs (AMD EPYC, Intel Xeon).", "r²SCAN+rVV10 force constants by finite differences in our DFT code, 2 runs (5 to 9 atoms): 80 to 327 s each on 8 vCPUs (AMD EPYC, Intel Xeon).", "HSE06-D3(BJ) single point in our DFT code, with a search for lower electronic states (123 atoms): 14 s on one H100.", "ωB97M-V single point in our DFT code, with a search for lower electronic states (123 atoms): 29 s on one H100."]}